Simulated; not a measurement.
{"defect": "interstitial H", "place": "4.3 Å into the amorphous Si₂N₂O from interface 2, Si(001) under Si₂N₂O", "stack": "Si₂N₂O on Si(001)", "series": ["interstitial H in a stack of Si₂N₂O on Si(001), by its depth at interface 2, Si(001) under Si₂N₂O"], "model": "The clean cell has 244 atoms and is 11.5 × 11.5 Å in the plane. It repeats 18 Å of Si and 10 Å of amorphous Si₂N₂O, with no vacuum. In the plane the Si has r²SCAN's lattice constant (a = 5.444 Å). The film is one small, fully bonded network of about 2.9 g/cm³, which stands in for the glass. The channel's atoms with one, two and three bonds to O or N number 2, 6 and 1 at interface 1, and 2, 6 and 1 at interface 2. The cell is one of 48 networks that were annealed by switching bonds under a model of springs, with eight H atoms on chosen sorts of site. The learned potential PET-MAD relaxed the lowest, and r²SCAN chose among eight for a low energy, a clean gap, a small field in the channel and a usual density. The first choice broke bonds as it aged, and this is a later one. The cell was aged until 47 anneals and pushes with PET-MAD proposed nothing that r²SCAN put 0.01 eV lower. r²SCAN then relaxed its atoms and its period. A real interface has many local structures, and this is only one.", "method": "Plane-wave PAW DFT in our DFT code, with waves that fade out about a cutoff of 510 eV and end at 561, the one k-point (¼, ¼, ¼) and 0.01 eV of Gaussian smearing. The meta-GGA r²SCAN and the screened hybrid HSE06 each relaxed all the atoms, at a fixed lattice. The learned potential PET-MAD, which knows no charge, relaxed 74 starts near this site and proposed 32 forms. Rough neutral single points, and then the relaxed states' orbitals, suggested which charges could be stable with the Fermi level between about -1.6 and 2.7 eV on HSE06's scale below. No charge past ±4 was tried, nor past ±2 in a cell that differs from the clean one only by an O atom or an added H. r²SCAN relaxed the likeliest forms, and some that were built by rule, with the charge +1, 0 or −1. In each charge that it held, it also relaxed any new form among the lowest two that another learned potential found from those forms and 32 or more distortions. That search had two rounds, whose starts and forms are counted together, repeats included. The second had more and other distortions, and handed up to twice as many forms to r²SCAN. HSE06 relaxed the lowest of them and further starts, with the charge +1 or −1. Each charge's lowest state was then solved again, in every functional, with a free spin and a search for lower electronic states. A charge counts only if it stays at the defect. Its periodic images are removed by this study's own solution of Komsa and Pasquarello's model, with a Gaussian charge and a fitted dipole between layers of calculated permittivity, lined up at the far atoms. As a check, HSE06 relaxed each state again in a cell of twice the area, without that search. A layer's band edges are calculated apart, in the same functional on a k-mesh, and lined up by the potential at its inner atoms. They are the bulk material's, and lack a thin layer's confinement, though a monolayer's are those of the lone sheet. A crystal's have r²SCAN's shift from spin–orbit coupling, which nothing else has, and a glass's lie in the tails of its bands. No energy has vibrations or temperature.", "known_errors": "Against 10 measured levels of dangling bonds at Si and SiC under SiO₂, HSE06 was 0.58 eV off on average (28% of the gap). That failed our check, as it did no better between like cases than predicting no change. On Si its +1/0 levels were on average 0.31 eV too low (28%), and its 0/−1 levels 0.13 eV too high (12%). On SiC those of a C adatom over a second-layer C, which may not be the measured centre, were 2.01 eV too high (62%). Against 46 measured levels of main-group defects in bulk crystals, placed in the middle of such stacks' channels, HSE06 gave a value for 43, and was 0.13 eV off on average (7% of the gap). That missed our marks, but beat predicting no change between like cases. Against 24 measured levels of transition metals placed likewise, HSE06 was 0.18 eV off on average (13% of the gap). That passed our check. Against 9 measured levels in insulators, which are less surely assigned, HSE06 gave a value for 7, and was 0.54 eV off on average (8% of the insulator's calculated gap), mostly too low. That missed our marks, but beat predicting no change between like cases. Against 36 measured valence offsets at insulators, HSE06 was 0.73 eV off on average (36% of their size), mostly too low. That missed our marks, but beat predicting no change between like cases. HSE06's isotropic hyperfine couplings were a median of 22% from 9 measured ones. That missed our marks, but beat predicting no change between like cases. A 4×4 k-mesh moved r²SCAN's formation energies of seven defects by up to 0.03 eV (about 1%) in a stack on Si that is 12 Å wide, and a Si vacancy's by 0.18 eV (about 5%) in one of 11 Å. The search for forms had one round unless the method says two, and it can miss a lower one, above all in a glass. After one round, a harder search put some charge over 0.1 eV lower in r²SCAN in 18 of 70 random defects, by 0.55 eV on average (19% of those formation energies) and up to 1.3. After two, a third round did so in 8 of 50 others, by 0.47 eV on average (23% of those formation energies) and up to 1.0. A state with fewer than two unpaired electrons had our DFT code's light search for lower electronic states, and its standard one lowered none of 180 such states. In 139 defects, VASP's r²SCAN levels on the same structures differed by 0.02 eV on average (0.8% of the first layer's HSE06 gap).", "notes": ["The defect may have further levels in its own layer's wider gap, since a charge whose orbital lies in the bands of Si can't be kept on it here.", "In charge −1 it lies 3.0 Å into the amorphous Si₂N₂O from interface 2, Si(001) under Si₂N₂O.", "At a level outside the gap of Si, one of the two charges would in time give its carrier to those bands. It stays at the defect here, since this thin cell's gap is wider or its own atoms hold it."], "conventions": "Edges, levels and orbitals count from each functional's own valence edge of Si, where that layer comes nearest to the defect. A formation energy has the Fermi level there, and exchanges atoms with H₂ molecules. Atoms keep their numbers in the clean stack. The near atoms' places count from the defect's centre, with z across the layers. Each is at its periodic image nearest that, so a bond may cross the cell's edge. An IAO charge is an atom's charge in our DFT code's intrinsic atomic orbitals. A distortion includes any shift of whole layers against each other, which so small a cell can exaggerate.", "band_edges_eV": {"HSE06": {"Si": {"valence": 0.0, "conduction": 1.13}, "amorphous Si₂N₂O": {"valence": -1.63, "conduction": 3.38}}, "HISS": {"Si": {"valence": 0.0, "conduction": 1.41}, "amorphous Si₂N₂O": {"valence": -1.92, "conduction": 3.96}}, "TASK": {"Si": {"valence": 0.0, "conduction": 1.0}, "amorphous Si₂N₂O": {"valence": -1.51, "conduction": 3.78}}, "r²SCAN": {"Si": {"valence": 0.0, "conduction": 0.76}, "amorphous Si₂N₂O": {"valence": -1.27, "conduction": 2.8}}, "G₀W₀ from HSE06, in the bulk crystal, on HSE06's scale, with no like correction to the defect's levels": {"known_error": "G₀W₀'s edges aren't shown to be better than the hybrids'. It has no vertex terms or vibrations, its gap of Si is 1.41 eV, or 26% over the 1.12 measured at room temperature, and a start from r²SCAN made seven crystals' gaps 6 to 15% narrower.", "Si": {"valence": -0.55, "conduction": 0.86}}}, "lowest held charges as the Fermi level rises through the gap of Si": {"HSE06": ["+1"], "HISS": ["+1"], "TASK": ["+1", "−1"], "r²SCAN": ["+1"]}, "charge_transition_levels": [{"charges": "+1/−1", "eV": {"HSE06": 1.2, "HISS": 1.43, "TASK": 0.83, "r²SCAN": 0.89}, "against Si": {"over the conduction edge": ["HSE06", "HISS", "r²SCAN"], "in the gap": ["TASK"]}, "in_HSE06": {"both_charges_can_be_the_lowest": true, "mass_weighted_distortion_angstrom_root_u": 4.1, "note": "The two charges differ in their bonds, so the distortion and any relaxation energy include that rebonding, which may have a barrier.", "from the edges of Si, eV": {"over_valence": 1.2, "under_conduction": -0.07}, "from the edges of amorphous Si₂N₂O, eV": {"over_valence": 2.83, "under_conduction": 2.18}, "eV in a cell of twice the area": 1.19}}], "charge_states": [{"charge": "+1", "formation_energy_eV": {"HSE06": -0.3, "HISS": -0.49, "r²SCAN": 0.02}, "in_HSE06": {"net_spin_moment_mu_B": 0, "atoms": [{"atom": "H245", "bonds_angstrom": {"N148": 1.029}, "iao_charge": 0.32}], "new_bonds_angstrom": {"N148–H245": 1.03}, "largest_move_of_a_host_atom_angstrom": {"within 5 Å": 0.14, "beyond": 0.07}, "included_correction_for_periodic_images_eV": 0.14, "near_atoms_angstrom": {"H245": [0.0, 0.0, 0.0], "N148": [0.26, -0.89, -0.45], "O224": [-0.47, 1.06, -1.92], "Si196": [0.37, -0.32, -2.21], "Si197": [-1.47, -1.77, -0.3], "N163": [-0.59, 1.89, 1.27], "Si193": [1.99, -1.34, 0.21], "N129": [1.86, 1.79, -0.3], "N132": [-0.68, -0.7, 2.55], "N145": [-2.47, -0.67, -1.23], "Si202": [0.85, 2.67, 0.69], "O243": [1.64, -1.69, 1.73], "Si217": [-0.71, 1.0, 2.73], "Si177": [-2.09, 0.82, -2.05], "N126": [3.31, -0.28, 0.25], "N127": [-1.99, -2.44, 1.2], "O222": [2.09, -2.47, -0.94]}}, "change of HSE06's formation energy in a cell of twice the area, eV": 0.0, "higher_forms_without_the_electronic_search": {"r²SCAN": [{"eV_higher": 0.06, "net_spin_moment_mu_B": 0, "new_bonds_angstrom": {"N139–H245": 1.03, "N152–Si209": 2.12}}, {"eV_higher": 0.28, "net_spin_moment_mu_B": 0, "new_bonds_angstrom": {"N163–H245": 1.03}}, {"eV_higher": 0.52, "net_spin_moment_mu_B": 0, "new_bonds_angstrom": {"N132–H245": 1.03}}]}}, {"charge": "−1", "formation_energy_eV": {"HSE06": 2.1, "HISS": 2.37, "r²SCAN": 1.8}, "in_HSE06": {"net_spin_moment_mu_B": 0, "atoms": [{"atom": "H245", "bonds_angstrom": {"Si209": 1.616, "Si202": 1.825}, "bond_angles_degrees": [86.7], "iao_charge": -0.26}], "new_bonds_angstrom": {"Si202–H245": 1.83, "Si209–H245": 1.62}, "largest_move_of_a_host_atom_angstrom": {"within 5 Å": 0.23, "beyond": 0.13}, "included_correction_for_periodic_images_eV": 0.11, "near_atoms_angstrom": {"N148": [0.25, -1.01, -0.53], "H245": [1.2, 0.84, 1.32], "Si196": [0.37, -0.35, -2.15], "Si197": [-1.35, -1.72, -0.34], "O224": [-0.46, 1.06, -1.96], "Si193": [1.84, -1.34, 0.17], "N163": [-0.76, 1.91, 1.26], "Si202": [0.77, 2.49, 0.67], "N129": [1.9, 1.98, -0.45], "N132": [-0.67, -0.71, 2.61], "N145": [-2.46, -0.67, -1.25], "Si217": [-0.7, 0.99, 2.69], "O243": [1.63, -1.77, 1.72], "Si177": [-2.06, 0.82, -2.05], "Si209": [2.74, 1.22, 1.0], "N126": [3.19, -0.29, 0.25], "N127": [-1.94, -2.41, 1.17], "O222": [2.11, -2.55, -0.89]}}, "change of HSE06's formation energy in a cell of twice the area, eV": -0.01, "higher_forms_without_the_electronic_search": {"r²SCAN": [{"eV_higher": 0.21, "net_spin_moment_mu_B": 0, "new_bonds_angstrom": {"Si197–H245": 1.5}}, {"eV_higher": 0.41, "net_spin_moment_mu_B": 0, "new_bonds_angstrom": {"Si203–H245": 1.67, "Si217–H245": 1.64}}, {"eV_higher": 0.55, "net_spin_moment_mu_B": 0, "new_bonds_angstrom": {"Si197–H245": 1.52}}]}}], "charges_tried_and_not_held": {"r²SCAN": {"0": "an electron lay in the stack's own empty states, wholly or in part"}}, "agreement_of_the_functionals": {"formation_energies_of_one_sign": "1 of 2"}, "run_times": ["r²SCAN relaxation in our DFT code, 18 runs (244 to 245 atoms): 43 to 969 s each on 16 vCPUs (AMD EPYC, AMD EPYC 9755, Intel Xeon).", "search of the defect's forms with the learned potential PET-MAD, 2 runs (245 atoms): 288 to 511 s each on 16 vCPUs (AMD EPYC).", "r²SCAN single point with a search for lower states in our DFT code, 3 runs (244 to 245 atoms): 87 to 185 s each on 16 vCPUs (AMD EPYC, Intel Xeon).", "r²SCAN rough single points on the proposed forms in our DFT code, 8 runs (245 atoms): 105 to 281 s each on 16 vCPUs (AMD EPYC 9755, Intel Xeon, Intel Xeon 6975P-C).", "relaxations with a learned potential, and not DFT, 4 runs (245 atoms): 6 to 18 s each on one shared H100.", "r²SCAN relaxation in our DFT code, 11 runs (245 atoms): 11 to 20 s each on one H100.", "HSE06 relaxation in our DFT code (244 atoms): 251 s on 16 vCPUs (AMD EPYC).", "HSE06 single point with a search for lower states in our DFT code (244 atoms): 364 s on 32 vCPUs (AMD EPYC).", "HSE06 relaxation in our DFT code, 5 runs (245 to 489 atoms): 20 to 35 s each on one H100.", "HSE06 single point with a search for lower states in our DFT code, 2 runs (245 atoms): 31 to 36 s each on one H100.", "HISS single point with a search for lower states in our DFT code, 2 runs (245 atoms): 46 to 60 s each on one H100.", "HISS single point with a search for lower states in our DFT code (244 atoms): 365 s on 32 vCPUs (AMD EPYC).", "TASK single point with a search for lower states in our DFT code, 2 runs (245 atoms): 11 to 12 s each on one H100.", "TASK single point with a search for lower states in our DFT code (244 atoms): 93 s on 16 vCPUs (AMD EPYC).", "HSE06 relaxation in our DFT code (488 atoms): 35 s on one H200."]}